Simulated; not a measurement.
{"formula": "Tl2MnGeTe4", "space_group": "I-42m", "property": "magnetic ordering temperature, exchange couplings and magnons", "method": {"name": "r²SCAN+rVV10 fit to collinear orders' energies, with a classical Monte Carlo", "program": "Our DFT code and UppASD 6.0.2", "known_error": "On insulators in our tests, it came within a quarter of the measured ordering temperature for 8 of 17, and was mostly too high."}, "notes": ["These values belong to the calculated collinear order, which may well not be the real one, and another order would have others.", "The couplings are from the energies of collinear orders, with the relaxed crystal held. 12 runs were made, in cells of up to 32 atoms. The k-meshes have 24 to 54 points. The order's distortion, which is averaged out of the structure, is left out of these runs too. It lowers the calculated order, so the model can understate that order's stability and its ordering temperature.", "The model leaves out anisotropy, which can hold a collinear order against a small gain.", "The Curie–Weiss temperature is much rougher than an ordering temperature, and can have the wrong sign where couplings compete.", "A coupling's neighbours are the number of such pairs that an atom of its first site has, on average.", "With the same couplings, quantum spins S would have mean-field and Curie–Weiss temperatures (S + 1)/S times as large as these classical ones.", "For Cr, Mn, Fe and Ni, r²SCAN's couplings are about 1.2 to 2.2 times too strong (judging by Alaei et al., arXiv:2504.15764). Classical spins order too low, which partly hides that in the temperature.", "The values leave out spin–orbit coupling.", "The remaining notes are on the crystal's structure and ground state.", "The ground state's two gaps alone don't show whether spin–orbit coupling has inverted the bands.", "Without a U, the gap in r²SCAN+rVV10 of a compound with moments on an open d shell can be several times too narrow.", "With spin–orbit coupling a gap in r²SCAN+rVV10 is usually too narrow, unless the bands are inverted, so it needn't be nearer the real one than the gap without.", "r²SCAN+rVV10 can choose the wrong magnetic order, or give one to a crystal that really has none."], "caution": "Some of these results are doubtful; see the notes after them.", "structure": {"cell": {"a": 8.46, "c": 6.931}, "sites": [["Tl", "4c", 0, 0.5, 0], ["Mn", "2a", 0, 0, 0], ["Ge", "2b", 0, 0, 0.5], ["Te", "8i", 0.1711, 0.1711, 0.265]], "relaxed_in": "r²SCAN+rVV10", "starting_structure": "a measured one from the Crystallography Open Database"}, "values": {"neel_temperature_K": null, "mean_field_temperature_K": null, "curie_weiss_temperature_K": -130, "model_keeps_the_order": false, "magnon_bandwidth_meV": null, "mean_spins_with_what_they_induce_μB": {"Mn": 5.0}, "chief_couplings": [{"pair": "Mn–Mn", "distance_Å": 6.91, "neighbours": 8, "spins": "half opposed", "J_meV": -2.77}, {"pair": "Mn–Mn", "distance_Å": 6.93, "neighbours": 2, "spins": "opposed", "J_meV": -4.55}, {"pair": "Mn–Mn", "distance_Å": 8.46, "neighbours": 4, "spins": "half opposed", "J_meV": -0.58}]}, "ground_state": {"method": "r²SCAN+rVV10", "program": "our DFT code", "energy_above_hull_meV_per_atom": 0, "magnetic_order": "antiferromagnetic"}, "repeats": [{"of": "a fit to the energies of spin orders", "report": ["Where the record gives no value, any figure that this repeat has for it isn't a value either.", "Exchange couplings from the energies of collinear orders, by VASP with r²SCAN+rVV10, with the relaxed crystal held. 12 runs were made, in cells of up to 32 atoms. The k-meshes have 15 to 24 points. The distortion that the ground state averages out is left out here too. It lowers the ground state's own order, so the model can understate that order's stability and its ordering temperature.", "They are fitted to E = −Σ J e·e over pairs of unit vectors, so a positive J favours parallel spins. There are 3 couplings, out to 8.5 Å, which take in those of longer bonds. The fit misses the energies by 0.93 meV per spin, over a range of 24. So large a misfit could hide weak couplings that matter, so the results are rough. The spins are Mn 5.0 μB, by the orders' net moments.", "The chief couplings in meV, each with the first atom's number of such neighbours and how their spins lie: Mn–Mn −3.02 (8 at 6.91 Å, half opposed), −3.98 (2 at 6.93 Å, opposed), −0.87 (4 at 8.46 Å, half opposed).", "All of one atom's couplings add up to: Mn +7.96 meV. In such a sum each counts as positive where it favours this order. In the model, parallel spins lie 22 meV per spin above this order, with the structure held. A ground state's lead needn't agree, since there parallel spins relax a structure of their own.", "Cooled in UppASD, the model ends in a spiral or canted state, 2.8 meV per spin below this order. That gain is 41.5% of the cooled state's energy. In that state the Mn–Mn pairs at 6.91 Å that are parallel in this order have a mean cosine of −0.77, and the Mn–Mn pairs at 6.93 Å that are opposed in this order have a mean cosine of +0.17.", "In a classical Monte Carlo (UppASD) the cooled state orders at 26 K, against 52 K in mean field. Since that state isn't the ground state's order, neither figure counts as a value. The Curie–Weiss temperature is −138 K."], "run_times": {"this_calculation": ["UppASD, classical Heisenberg Monte Carlo temperature scan with the model's ground state (2 spins and 14 couplings per cell, supercells of some thousands of spins): 27 s on 16 vCPUs (Intel Xeon)."]}}], "notes_on_the_results": {"notes": ["They are fitted to E = −Σ J e·e over pairs of unit vectors, so a positive J favours parallel spins. There are 3 couplings, out to 8.5 Å, which take in those of longer bonds. The fit misses the energies by 0.54 meV per spin, where those energies span 22 meV per spin. So large a misfit could hide weak couplings that matter, so the results are rough.", "All of one atom's couplings add up to: Mn +9.11 meV. In such a sum each counts as positive where it favours this order. In the model, parallel spins lie 21 meV per spin above this order, with the structure held.", "Cooled in UppASD, the model ends in a spiral or canted state, 2.2 meV per spin below this order. That gain is 32.6% of the cooled state's energy. In that state the Mn–Mn pairs at 6.91 Å that are parallel in this order have a mean cosine of −0.60, and the Mn–Mn pairs at 6.93 Å that are opposed in this order have a mean cosine of −0.25.", "In a classical Monte Carlo (UppASD) the cooled state orders at 25 K, against 51 K in mean field. Since that state isn't the collinear order that was calculated, neither of its temperatures is given as a value.", "The remaining notes are on the crystal's structure and ground state.", "A non-collinear magnetic order, of which none was calculated, is likely to be lower.", "In its magnetic order, a distortion shifts atoms by up to 0.02 Å, which is averaged out in the structure that is given."]}, "run_times": {"this_property": ["Our DFT code, r²SCAN+rVV10 single point, 12 runs (spin-polarised): from 11 s (16 atoms, 54 k-points) to 46 s (32 atoms, 36 k-points) on 16 vCPUs, summing to 4.2 min.", "UppASD, classical Heisenberg Monte Carlo temperature scan with the model's ground state (2 spins and 14 couplings per cell, supercells of some thousands of spins): 45 s on 16 vCPUs (AMD EPYC).", "Together these used 79 vCPU-minutes."]}}